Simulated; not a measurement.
{"formula": "GaN", "space_group": "P6_3mc", "property": "point defect", "of": {"defect": "Zr on Ga's site"}, "method": {"name": "r²SCAN supercell at one k-point, searched from several starting structures in PBEsol, corrected for its size, and set against HSE06's band edges, with the energies of the states that are stable or nearly so from a larger supercell of 140 atoms", "program": "VASP 6.6.1, with our DFT code for the band edges and the permittivity, and pydefect 0.10.1 for the correction", "known_error": "Twenty donors' levels were 0.15 eV from measured ones on average, but the seven deeper than 0.1 eV were 0.4 off and the worst 1.4; formation energies were 0.5 eV off for Schottky and Frenkel pairs, nearly all in halides, and a like calculation of neutral oxygen vacancies was 0.8 eV off; those tests had no larger supercell."}, "notes": ["Charges from +1 to −1 were calculated, in a supercell of 72 atoms whose images lie 9.5 Å apart. There, at one mean-value k-point, away from Γ, VASP relaxed ten defect structures with PBEsol, and then, with r²SCAN, the best at each charge that the defect held. A relaxation stops, often at its first step in the second functional, once it is predicted to gain under 4 meV more in the first or 8 meV in the second, and that gain is counted. One that runs out of steps may have up to 50 meV left. The size correction (after Kumagai and Oba) uses a static permittivity of 9.6 to 10.6 by axis.", "The remaining notes are on the crystal's structure and ground state.", "The gap in r²SCAN is typically 20 to 30% too narrow, by our tests."], "caution": "Some of these results are doubtful; see the notes after them.", "values": {"host_band_gap_eV": 3.2, "stable_charges": [1, 0], "further_charges_may_be_stable": true, "transition_levels": [{"charges": "+1/0", "above_valence_band_eV": 3.17, "below_conduction_band_eV": 0.03, "kind": "shallow donor"}], "formation_energy_with_fermi_level_at_valence_band_top_eV": {"+1": -0.87, "0": 2.3}, "formation_energy_with_fermi_level_in_mid_gap_eV": 0.73, "growth_for_these_energies": {"favours_the_defect": "most", "chemical_potentials_from_elements_at_0_K_eV": {"Zr": -2.6, "Ga": 0.0}, "in_equilibrium_with": ["solid ZrN from our own calculations"]}}, "structure": {"cell": {"a": 3.183, "c": 5.183}, "sites": [["Ga", "2b", "1/3", "2/3", 0], ["N", "2b", "1/3", "2/3", 0.3768]], "relaxed_in": "r²SCAN", "starting_structure": "a calculated one from the Materials Project"}, "ground_state": {"method": "r²SCAN", "program": "our DFT code", "energy_above_hull_meV_per_atom": 0, "magnetic_order": "none"}, "notes_on_the_results": {"notes": ["Aligned by the mean electrostatic potential, HSE06's valence-band top lies 0.56 eV below r²SCAN's, and its conduction-band bottom 0.30 eV above r²SCAN's, whose gap is 2.34 eV with the supercell's settings. Unless it is said below, a deep level stays put while those edges move, so its depth changes by that edge's shift.", "With r²SCAN, VASP also relaxed the states that are stable or nearly so in a larger supercell, of 140 atoms whose images lie 12.2 Å apart, and corrected them likewise. That changed their energies by +0.03 eV at +1. The results include those changes, while the structures and any other state's energy are the first cell's. Counting from the valence-band top, the first cell alone gave (+1/0) shallow, about 0.027 eV from the conduction-band bottom by a hydrogen-like model.", "The level (+1/0) is shallow: no deeper state of its electron was found by a search that began in PBEsol, and a hydrogen-like model with a calculated band mass of 0.19 free-electron masses binds it by roughly 0.027 eV.", "At a charge of +1, it has 4 N at 2.06 Å, where Ga had 4 N at 1.95 Å.", "Where Zr has a partly filled d or f shell, its levels are less sure, since r²SCAN misplaces such a shell. At a charge of −1 the extra electrons spread widely from each of the search's usual starting structures that settled in PBEsol, whose conduction band lies too low. So three distorted starting structures were relaxed again at a k-point where that band lies 1.28 eV higher. None gave a settled structure with those electrons localised in the gap. A DX centre isn't ruled out.", "N₂ is taken as no richer than at 1000 K and 1 bar, and all else is at 0 K. With the Fermi level less than 0.87 eV above the valence-band top its energy is below zero, so it would form until it had pushed the Fermi level back.", "Only the nearest neighbours are listed, so longer bonds may be left out. HSE06 often makes so wide a gap too narrow, by a few tenths of an eV or, in the widest, by over 2 eV, so levels may lie further from one edge or both than is given, and one just inside the true gap may be missed. The edges' error also passes into the formation energies of charged states, and of those with a shallow or localised carrier.", "The functionals r²SCAN, HSE06 and DD-RSH-CAM agree that this defect can turn positive (a donor level), and that it is stable at a charge of +1 and 0. A level counts here however deep it is, and needn't dope the crystal. Further charges may be stable in each. The one level that can be compared is (+1/0): r²SCAN, HSE06 and DD-RSH-CAM make it shallow by the same hydrogen-like model, and differ by under 1% of the gap. These results aren't independent: each hybrid starts from r²SCAN's structures and spins and tries no other charge, and r²SCAN takes HSE06's band edges.", "Across a series of dopants on Ga's site in this crystal, r²SCAN, HSE06 and DD-RSH-CAM mostly agree on the trend of the levels that all three give as values. Among 13 dopants, 24 pairs of those levels have the same charges and lie at least 5% of the gap apart in some functional, and all three put 23 of these pairs in the same order. That leaves out any level that one of them doesn't settle, on which they may agree less. On whether a dopant can turn positive, negative, both or neither anywhere in the gap, they agree for 11 of the 13 whose stable charges all three give."]}, "run_times": {"this_property": ["Our DFT code, r²SCAN single point (4 atoms, 245 k-points): 5 s on 4 vCPUs (AMD EPYC).", "Our DFT code, HSE06 single point (4 atoms, 245 k-points): 9 s on 16 vCPUs (AMD EPYC).", "Our DFT code, r²SCAN single point with band energies (4 atoms, 486 k-points, bands at 4 k-points): 3 s on 4 vCPUs (AMD EPYC).", "Our DFT code, r²SCAN DFPT Γ-point phonons, permittivity and Born charges with their ground state (4 atoms, 486 k-points, further k-points of its own for the field's response): 17 s on 4 vCPUs (AMD EPYC).", "pydefect, finite-size charge corrections, 11 runs: 2 to 4 s each on 4 vCPUs (AMD EPYC), summing to 28 s.", "Its runs, timed or not, include those on the perfect crystal, and any on an element, but not those behind its hull of competing phases."]}}